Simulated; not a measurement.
{"property": "core-level binding energies and their shifts (XPS)", "surface": "bare RuAl(110)", "species": "H2O (water), adsorbed whole. Its O is bonded to 1 Ru of the surface.", "structure_from": "r²SCAN+rVV10 in our DFT code relaxed it, after a search with a learned potential. It's the lowest structure found in which the adsorbate stays whole, and its reactions, which may lead lower, weren't searched for. In that functional it lies at -0.66 eV from the clean slab and the free adsorbate.", "series": ["Core levels after adsorption of the hydrides of C, N, O and F on bare RuAl(110), changing the element", "Core levels after adsorption of water and the alcohols, ROH, on bare RuAl(110), changing the group R", "Core levels after adsorption of OHx on bare RuAl(110), changing the number of H", "Core levels after adsorption of oxidants on bare RuAl(110), changing the oxidant", "Core levels after adsorption of H2O on bare silicides and aluminides, changing the compound"], "slab": "The slab was cut from the bulk crystal, with 4 atomic layers. The lowest 2 are held at the bulk's places. Here its cell has 32 Ru, 32 Al, O and 2 H in all, on 1.00 nm², which makes 1.00 of the added species per nm².", "definition": "A binding energy is the energy that takes one electron out of that atom's core shell, with the other electrons relaxed and the nuclei held, as in the main line of an X-ray photoelectron spectrum (XPS). It counts from the Fermi level. For a shift from a gas, the clean face's work function is added. A shift is this line less the other, so that a positive one is a higher binding energy. Its initial-state part is the change in the depth of the shell's Kohn–Sham level without a hole, and its final-state part is the rest, which is negative where the hole is better screened. Satellites, multiplets and vibrations are left out.", "method": "Plane-wave PAW DFT in VASP 6.6.1, in r²SCAN, RPBE and PBEsol, all on that one structure, with a cutoff of 450 eV, real-space projectors, Gaussian smearing of 0.15 eV, a Γ-centred 3×3 mesh, and the Coulomb kernel cut off across the vacuum. The PAW files are Ru, Al_GW, O and H. Each energy is the difference of two self-consistent total energies, with and without the hole (ΔSCF). The hole is spherical and has no spin, and the rest of the core is frozen. The runs have no spin. The electron goes to the Fermi level. Our own classical correction, for a charge and its mirror image with the calculated dipole, takes out the repulsion of the hole's periodic images. Charges are Bader's, from critic2, and count the hole's own. They're only a rough guide to a shift, since a hole makes its atom's basin swell, and the border between two atoms of one element moves easily. So a species' gain of Bader electrons overstates what the hole draws from the slab, most of all where its atom is bonded to the surface. A bond here is a distance within about 0.4 Å of the sum of two covalent radii.", "scale": "The calculation gives only differences, so each functional is made to match one measured line of each element, which no shift depends on: O 1s at 539.9 eV in H2O gas (as given by Ozaki et al., 2016); Ru 3d5/2 at 280 eV from the Fermi level in ruthenium (as given by the X-Ray Data Booklet); Al 2p3/2 at 72.7 eV from the Fermi level in aluminium (as given by Preobrajenski et al., 2021).", "known_errors": "Our lab check was on faces of metals, clean and with atoms or small molecules. r²SCAN missed 19 measured shifts of the substrate's own top atoms by 0.07 eV on average, or 20% of their mean size (RPBE by 0.06 eV and PBEsol by 0.06 eV), and by 0.1 at most, and had the right sign in 15 of the 15 of 0.2 eV or more. It missed 34 binding energies by 0.20 eV on average, or 0.05% (RPBE by 0.26 eV and PBEsol by 0.27 eV), and by 0.7 at most. In a change of those from one species or surface to another it missed by 0.29 eV, or 23% of the changes' mean size. That met our own marks. It had no case like this one, with such a species on this sort of substrate, so these values' errors may be larger. The scale of Ru and Al is set in a metallic crystal, and carries over to other materials less well. On such scales r²SCAN's binding energies of gases were off from measurements by -0.1 to +0.1 eV for Sn, -1.2 to -0.3 eV for Ti, -1.1 to -0.3 eV for Cr, +0.3 to +0.4 eV for Fe and +0.2 to +0.9 eV for Co (at most 0.3%), and no other element was tested. A distance between such a line and another element's has that error too, and shifts between like compounds should be surer. On the molecules by which we chose the PAW files, r²SCAN's shifts differed on average from those of all-electron PySCF, whose whole core relaxes, by 0.03 eV for O (2%; 8 molecules; 0.05 eV in the final-state part alone), 0.34 eV for Ru (5%; 3 molecules; 0.07 eV in the final-state part alone) and 0.15 eV for Al (6%; 6 molecules; 0.09 eV in the final-state part alone). In tests on Al, Cu or Ru, a line moved by 0.02 eV on average and 0.07 at most with the holes twice as far apart, at the same coverage (6 holes, in PBEsol); by 0.01 eV on average and 0.02 at most with a finer k-mesh (6 holes, in PBEsol); by 0.04 eV on average and 0.14 at most with a cutoff of 600 eV and exact projectors (6 holes, in r²SCAN). At the top of a tall species the holes' distance moved one by 0.11 eV. No thicker slab of a metal was tested. No shift of a surface species from a free molecule was checked against measurements, and such a one also has the error of the face's vacuum level. The lines are for this coverage, and include the field of the species in the other cells. In three PBEsol tests outside metals, a quarter of the coverage moved a line by 0.14 to 0.37 eV, or 14 to 27% of the species' change to the vacuum level. A line also depends on its structure: bonds 0.02 Å shorter moved one molecule's Hf 4f by 0.22 eV.", "substrate": {"about": "Its own lines are of a hole in a supercell of 128 atoms of the bulk crystal, at the slab's calculated lattice. The scales' crystals have lattices of their own, so even a pure metal's line can differ a little from the one that sets its scale.", "binding_energy_eV": {"Ru 3d5/2": {"r²SCAN": 278.67, "RPBE": 278.71, "PBEsol": 278.68}, "Al 2p3/2": {"r²SCAN": 71.62, "RPBE": 71.71, "PBEsol": 71.67}}, "clean_face's_work_function_eV": {"r²SCAN": 4.75, "RPBE": 4.58, "PBEsol": 4.8}, "work_function_with_the_species_in_r²SCAN_eV": 4.17}, "lines": [{"line": "O 1s", "atom": "O1", "which_is": "O in H2O, bonded to 2 H, and to Ru of the surface", "atoms_like_it_with_itself": 1, "bond_lengths_ang": {"H": [0.96, 0.96], "surface Ru": [2.3]}, "height_over_the_clean_face's_outermost_heavy_atom_ang": 2.4, "binding_energy_eV": {"r²SCAN": 533.57, "RPBE": 533.46, "PBEsol": 533.46}, "shifts": [{"from": "free H2O's O bonded to 2 H", "eV": {"r²SCAN": -1.58, "RPBE": -1.86, "PBEsol": -1.64}, "initial-state_part_in_r²SCAN_eV": 2.15, "final-state_part_in_r²SCAN_eV": -3.73}], "in_r²SCAN": {"bader_charge_without_and_with_the_hole_e": [-1.24, -0.99], "species'_gain_of_bader_electrons_with_the_hole": 0.55, "correction_for_the_hole's_images_already_included_eV": -0.01}}, {"line": "Ru 3d5/2", "atom": "Ru2", "which_is": "surface Ru bonded to 6 Al and 4 Ru, and to O of the species", "atoms_like_it_with_itself": 1, "bond_lengths_ang": {"Al": [2.58, 2.58, 2.58, 2.58, 2.63, 2.63], "Ru": [3.01, 3.01, 3.04, 3.04], "species O": [2.3]}, "height_over_the_clean_face's_outermost_heavy_atom_ang": 0.1, "binding_energy_eV": {"r²SCAN": 278.78, "RPBE": 278.79, "PBEsol": 278.8}, "shifts": [{"from": "the substrate's own line", "eV": {"r²SCAN": 0.11, "RPBE": 0.09, "PBEsol": 0.11}, "initial-state_part_in_r²SCAN_eV": 0.26, "final-state_part_in_r²SCAN_eV": -0.15}], "in_r²SCAN": {"bader_charge_without_and_with_the_hole_e": [-1.56, -1.4], "correction_for_the_hole's_images_already_included_eV": 0.0}}], "agreement_of_the_functionals": {"shifts_whose_sign_they_agree_on": 1, "shifts_whose_sign_they_disagree_on": 0, "other_shifts_within_0.1_eV_of_zero_in_one_or_more": 1, "their_mean_span": "0.15 eV, or 18% of the shifts' mean size"}, "clean_face's_top_atoms'_binding_energies_in_r²SCAN_eV": ["Ru bonded to 6 Al and 4 Ru, 0.0 Å deep: 278.53", "Ru bonded to 8 Al and 6 Ru, 2.1 Å deep: 278.81"], "structure": {"about": "In Å, with z along the outward normal. The atoms with lines are numbered, and the rest of the species and the slab's nearest atoms follow.", "cell_ang": [[11.907, 0.0, 0.0], [-5.954, 8.42, 0.0], [0.0, 0.0, 19.0]], "atoms": ["O1 0.00 0.00 0.00", "Ru2 0.01 -0.06 -2.30", "H -0.79 -0.48 0.27", "H 0.75 -0.54 0.28", "Al -1.49 -2.16 -2.43", "Al 1.50 -2.17 -2.43", "Al -1.49 2.04 -2.42", "Al 1.50 2.03 -2.42", "Al -1.47 -0.06 -4.48", "Al 1.48 -0.06 -4.48", "Ru 3.01 -0.07 -2.42", "Ru -3.00 -0.06 -2.42", "Ru 0.01 2.04 -4.50", "Ru 0.01 -2.16 -4.50"]}, "run_times": ["the ground state of a slab in VASP, in PBEsol and then RPBE and then r²SCAN (67 atoms): 915 s on 16 vCPUs (Intel Xeon).", "a core hole of a slab in VASP, in PBEsol and then RPBE and then r²SCAN, 2 runs (67 atoms): 932 to 946 s each on 16 vCPUs (AMD EPYC)."]}